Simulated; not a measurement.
{"material": "amorphous SiO₂/largely crystalline HfO₂ with an oxide layer of 75% Sr and 25% Te", "family": "dipole layers between amorphous silica and largely crystalline hafnia", "design": {"dopant": "Te", "codopant": "Sr", "share": 75}, "added_cations_1e14_per_cm2": {"Sr": 5.44, "Te": 1.81}, "method": "Learned potentials made this structure. NEP89 quenched the two films, and PET-MAD relaxed them, and then, with every mass set to 25 u, melted the middle of the stack at 5000 K, held it at 3200 K for 4.5 ps, cooled it to 1400 K in 9 ps and then to 100 K, and relaxed it. r²SCAN at 500 eV (PAW, Γ point, dipole correction) then relaxed it for up to 12 steps, towards 0.12 eV/Å. Atoms tagged 0 stayed where the potentials put them, and those tagged 2 moved as one body. The undoped stacks' and crystalline oxides' values were calculated beforehand in the DFT code, with the same PAW files. A threshold shift is the vacuum step of a blank, which is the same stack with a layer of HfO₂, less this stack's.", "check_against_measurements": "This method missed its check: for six elements, differences between mean shifts were 0.32 V off, where 0.25 was allowed and predicting no change gives 0.44. That supports a large change's direction, and not its size. The other quantities are unchecked. Measured with Sr alone, in other stacks: the most negative of five caps of unknown dose (Kirsch et al., Applied Physics Letters, 2008), whose shifts were 0.25 to 0.6 V in size (Sivasubramani et al., VLSI Symposium 2007). No measured shift was compared for Te.", "limits": "There is no silicon channel, gate metal or fixed charge, and the layer was put at the interface by hand. The potentials have no explicit long-range electrostatics. PET-MAD's energies favour large dipoles more than r²SCAN's do, so it probably exaggerates differences between layers. The slab's free faces can set its gap. The melt's height is fixed by an assumed volume for each oxide, which the added thickness mostly repeats.", "note": "This is one small glass. Its step scatters from glass to glass by 0.6 to 1.2 V, depending on the layer, so only the mean of many is a prediction. A state's shares are as the DFT code divides it among the atoms, and another division would give other shares.", "zero_of_the_shifts": "The blank only adds HfO₂ to HfO₂, which should shift nothing, yet its vacuum step lies 0.26 ± 0.05 V from that of the stack with no layer, for an unknown cause. So the zero of these shifts is unsure by about that much, and those from the blank were mostly more negative than the measured ones.", "threshold_shift_of_all_cells_V": {"mean": -1.175, "standard_error": 0.09, "cells": 128, "mean_from_the_stack_with_no_layer": -0.911}, "r2SCAN": {"vacuum_step_hafnia_less_silica_eV": 0.576, "slab_gap_eV": 3.517, "highest_filled_state_shares": {"O": 0.95, "Si": 0.0, "Hf": 0.05, "Sr": 0.0, "Te": 0.0}, "lowest_empty_state_shares": {"O": 0.68, "Si": 0.22, "Hf": 0.0, "Sr": 0.08, "Te": 0.02}, "threshold_shift_V": -2.16, "largest_force_left_eV_per_angstrom": 1.734, "dopants": {"Sr": {"effective_coordination_number": 4.99, "oxygen_bond_angstrom": 2.533, "share_of_its_oxygens_on_Si": 0.73, "share_of_its_oxygens_on_Hf": 0.31}, "Te": {"effective_coordination_number": 3.67, "oxygen_bond_angstrom": 1.958, "share_of_its_oxygens_on_Si": 0.38, "share_of_its_oxygens_on_Hf": 0.5}}, "Si_O_Si_bridges": 43, "oxygens_on_one_Si": 11, "O_O_bonds": 0}, "structure_from_the_learned_potentials": {"cell_angstrom": [10.5, 10.5, 29.0], "elements": "O O Si O O O O Si O O O Si O O O Si O Si Si O O O O O O O Si O Si Si O O O Si O O Si O Si O Si O O O O Si O O Si O Si O O O O Si O O Si O O Si Si O O Si Si O Si Si O O O Hf O Hf O Hf Hf Hf Hf Hf O O O O O Hf O O O O O O O Hf O Hf O Hf O Hf O O Hf O Hf O Hf O O O Hf O O O O Hf O O O O O Hf O Hf Hf O O O Hf O Hf O O O O Hf O Hf O O O O O O O O Sr O O Te Sr Sr O Te O O O Sr Sr Sr", "tags": "011101100111100111110100110110010101000001100110000011000111101100001101111222121222221211121211222122211122121111222122121211211211111122222121111111111111111111", "positions_angstrom": [[8.967, 6.445, 8.072], [10.483, 9.254, 16.253], [2.185, 6.925, 13.941], [5.049, 6.565, 9.749], [9.405, 0.626, 7.958], [0.087, 3.389, 16.466], [9.258, 5.012, 10.232], [9.169, 3.607, 6.203], [5.308, 5.463, 5.244], [9.085, 6.514, 12.337], [1.07, 8.094, 14.19], [8.281, 6.025, 11.04], [5.198, 7.405, 11.993], [7.286, 8.563, 7.836], [1.901, 3.538, 7.485], [9.412, 0.719, 12.472], [7.285, 0.09, 9.379], [2.002, 4.274, 8.916], [8.921, 10.448, 9.344], [2.79, 9.773, 9.694], [4.008, 9.13, 7.325], [3.575, 4.728, 8.994], [6.119, 5.39, 7.677], [0.86, 5.498, 8.745], [2.92, 2.864, 12.719], [9.639, 9.928, 13.525], [3.455, 10.267, 8.32], [6.898, 5.273, 11.293], [4.263, 3.69, 12.908], [6.698, 5.622, 6.125], [3.082, 10.198, 5.163], [9.514, 0.334, 10.822], [2.336, 0.606, 7.496], [10.227, 8.832, 14.737], [7.866, 4.524, 5.778], [0.006, 1.83, 12.674], [9.377, 0.523, 6.331], [7.292, 7.122, 5.769], [1.704, 3.716, 5.882], [3.676, 7.601, 5.029], [1.979, 0.696, 5.901], [5.658, 9.576, 14.66], [4.479, 4.764, 11.692], [3.804, 6.419, 7.209], [4.608, 0.813, 8.843], [3.527, 4.92, 15.614], [5.591, 0.314, 11.409], [8.884, 2.026, 5.879], [8.414, 7.812, 8.746], [9.402, 3.874, 7.788], [4.685, 5.792, 8.4], [0.396, 0.261, 5.754], [1.548, 3.418, 10.166], [4.359, 4.556, 14.263], [2.661, 4.949, 5.319], [9.754, 5.168, 8.693], [0.123, 4.007, 5.521], [1.958, 6.381, 12.46], [6.396, 1.699, 11.995], [2.054, 5.595, 14.97], [7.849, 7.366, 10.203], [7.172, 8.71, 6.202], [8.542, 6.302, 13.936], [6.434, 2.292, 10.439], [8.358, 9.813, 5.833], [4.127, 9.036, 5.708], [3.829, 6.07, 5.626], [2.122, 2.226, 5.326], [5.446, 6.002, 11.316], [5.914, 0.839, 9.835], [5.762, 9.239, 5.536], [9.498, 8.934, 9.118], [7.548, 3.003, 16.467], [7.124, 3.442, 18.538], [3.608, 7.692, 14.128], [3.773, 9.527, 22.436], [0.272, 5.646, 23.916], [2.021, 1.691, 23.54], [0.208, 8.718, 18.433], [7.269, 4.283, 22.446], [5.468, 6.038, 19.842], [2.022, 6.943, 23.544], [9.012, 5.693, 21.965], [7.274, 8.091, 23.971], [9.009, 0.442, 21.953], [0.271, 8.089, 23.967], [3.829, 9.809, 20.204], [0.271, 4.28, 22.442], [7.256, 9.832, 20.347], [1.978, 9.923, 18.361], [5.405, 2.183, 18.183], [5.524, 8.413, 22.155], [3.861, 8.988, 16.539], [2.02, 5.692, 21.961], [0.248, 4.602, 20.338], [7.27, 8.578, 18.728], [7.269, 2.838, 23.969], [7.271, 9.529, 22.436], [9.018, 3.167, 22.153], [8.989, 5.984, 19.838], [9.02, 8.413, 22.152], [0.27, 9.528, 22.438], [7.266, 0.396, 23.911], [1.828, 4.724, 18.322], [3.608, 8.541, 18.526], [0.222, 1.861, 20.139], [9.017, 1.692, 23.539], [5.52, 3.166, 22.155], [2.039, 0.752, 19.851], [5.523, 5.695, 21.963], [3.791, 1.849, 20.052], [8.902, 9.846, 18.383], [0.343, 3.324, 18.709], [5.78, 10.049, 18.205], [3.773, 0.393, 23.909], [2.023, 3.163, 22.15], [0.272, 2.836, 23.962], [9.028, 0.675, 19.865], [5.518, 0.443, 21.951], [3.772, 8.088, 23.967], [5.524, 7.529, 18.367], [2.022, 8.413, 22.152], [7.279, 7.116, 20.14], [5.523, 6.942, 23.549], [3.672, 7.088, 20.007], [3.706, 3.389, 18.56], [5.519, 1.689, 23.539], [0.183, 7.157, 19.976], [7.254, 4.586, 20.29], [0.263, 0.396, 23.909], [5.524, 0.752, 19.787], [9.321, 1.874, 18.062], [1.914, 6.051, 19.828], [9.41, 5.06, 14.439], [0.225, 9.817, 20.243], [2.011, 2.178, 18.361], [7.268, 5.646, 23.927], [9.02, 6.943, 23.548], [3.768, 2.835, 23.969], [3.771, 4.28, 22.443], [2.018, 0.44, 21.956], [5.538, 4.673, 18.367], [3.771, 5.645, 23.918], [3.73, 4.585, 20.253], [9.085, 7.666, 14.74], [8.956, 7.335, 18.144], [6.985, 6.509, 13.897], [5.567, 2.617, 12.995], [6.911, 8.771, 12.845], [3.496, 3.57, 16.484], [9.024, 4.539, 18.377], [9.2, 2.172, 16.17], [4.876, 0.807, 16.162], [1.976, 1.359, 11.104], [7.804, 1.152, 12.641], [5.002, 7.868, 15.484], [4.094, 6.189, 16.4], [1.863, 7.419, 18.162], [7.324, 1.878, 19.851], [0.697, 4.254, 12.625], [3.062, 7.754, 10.89], [10.466, 5.861, 16.461]]}, "structure_after_r2SCAN": {"cell_angstrom": [10.5, 10.5, 29.0], "elements": "O O Si O O O O Si O O O Si O O O Si O Si Si O O O O O O O Si O Si Si O O O Si O O Si O Si O Si O O O O Si O O Si O Si O O O O Si O O Si O O Si Si O O Si Si O Si Si O O O Hf O Hf O Hf Hf Hf Hf Hf O O O O O Hf O O O O O O O Hf O Hf O Hf O Hf O O Hf O Hf O Hf O O O Hf O O O O Hf O O O O O Hf O Hf Hf O O O Hf O Hf O O O O Hf O Hf O O O O O O O O Sr O O Te Sr Sr O Te O O O Sr Sr Sr", "tags": "011101100111100111110100110110010101000001100110000011000111101100001101111222121222221211121211222122211122121111222122121211211211111122222121111111111111111111", "positions_angstrom": [[8.967, 6.445, 8.072], [9.223, 9.342, 15.988], [1.204, 7.269, 13.394], [4.962, 6.704, 9.654], [9.405, 0.626, 7.958], [-1.161, 4.319, 16.472], [9.18, 5.006, 10.214], [9.169, 3.607, 6.203], [5.308, 5.463, 5.244], [8.55, 6.243, 12.399], [-0.073, 8.075, 14.054], [8.006, 5.933, 10.911], [4.747, 8.003, 11.576], [7.286, 8.563, 7.836], [1.901, 3.538, 7.485], [9.142, 1.06, 12.326], [7.208, 0.18, 9.388], [2.004, 4.245, 8.916], [8.841, 10.501, 9.334], [2.742, 9.801, 9.668], [4.008, 9.13, 7.325], [3.566, 4.718, 9.005], [6.119, 5.39, 7.677], [0.86, 5.498, 8.745], [2.757, 3.172, 12.643], [8.876, 10.246, 13.315], [3.455, 10.267, 8.32], [6.535, 5.329, 10.966], [3.978, 4.174, 12.856], [6.698, 5.622, 6.125], [3.082, 10.198, 5.163], [9.383, 0.538, 10.755], [2.336, 0.606, 7.496], [9.15, 9.034, 14.448], [7.866, 4.524, 5.778], [-0.065, 1.914, 12.629], [9.377, 0.523, 6.331], [7.292, 7.122, 5.769], [1.704, 3.716, 5.882], [3.676, 7.601, 5.029], [1.979, 0.696, 5.901], [4.226, 10.238, 14.565], [4.061, 5.406, 11.78], [3.804, 6.419, 7.209], [4.608, 0.813, 8.843], [2.556, 5.347, 15.27], [5.531, 0.81, 11.449], [8.884, 2.026, 5.879], [8.414, 7.812, 8.746], [9.402, 3.874, 7.788], [4.685, 5.792, 8.4], [0.396, 0.261, 5.754], [1.514, 3.327, 10.101], [3.823, 4.882, 14.324], [2.661, 4.949, 5.319], [9.754, 5.168, 8.693], [0.123, 4.007, 5.521], [1.009, 6.865, 11.877], [6.267, 2.327, 11.772], [1.251, 5.778, 14.204], [7.814, 7.351, 10.163], [7.172, 8.71, 6.202], [7.542, 6.446, 13.651], [6.305, 2.584, 10.126], [8.358, 9.813, 5.833], [4.127, 9.036, 5.708], [3.829, 6.07, 5.626], [2.122, 2.226, 5.326], [5.296, 6.457, 11.421], [5.884, 1.017, 9.803], [5.762, 9.239, 5.536], [9.433, 8.98, 9.173], [6.027, 4.303, 16.278], [5.692, 4.28, 18.357], [2.515, 8.196, 13.672], [2.264, 10.456, 22.237], [-1.238, 6.575, 23.717], [0.511, 2.62, 23.341], [-1.284, 9.465, 18.28], [5.759, 5.212, 22.247], [4.007, 6.857, 19.63], [0.512, 7.872, 23.345], [7.502, 6.622, 21.766], [5.764, 9.02, 23.772], [7.499, 1.371, 21.754], [-1.239, 9.018, 23.768], [2.284, 10.708, 20.041], [-1.239, 5.209, 22.243], [5.748, 10.721, 20.088], [0.515, 10.721, 18.129], [3.968, 2.957, 17.978], [4.014, 9.342, 21.956], [2.27, 9.536, 16.228], [0.51, 6.621, 21.762], [-1.198, 5.506, 20.141], [5.777, 9.402, 18.53], [5.759, 3.767, 23.77], [5.761, 10.458, 22.238], [7.508, 4.096, 21.954], [7.506, 6.861, 19.648], [7.51, 9.342, 21.953], [-1.24, 10.457, 22.239], [5.756, 1.325, 23.712], [0.488, 5.525, 18.188], [2.203, 9.427, 18.37], [-1.31, 2.697, 19.916], [7.507, 2.621, 23.34], [4.01, 4.095, 21.956], [0.528, 1.573, 19.638], [4.013, 6.624, 21.764], [2.317, 2.738, 19.88], [7.439, 10.698, 18.093], [-1.169, 4.17, 18.55], [4.013, 10.792, 18.042], [2.263, 1.322, 23.71], [0.513, 4.092, 21.951], [-1.238, 3.765, 23.763], [7.519, 1.556, 19.584], [4.008, 1.372, 21.752], [2.262, 9.016, 23.768], [4.079, 8.283, 18.043], [0.512, 9.342, 21.953], [5.754, 8.015, 19.96], [4.013, 7.871, 23.35], [2.254, 8.003, 19.818], [2.248, 4.201, 18.412], [4.009, 2.618, 23.34], [-1.265, 8.025, 19.784], [5.732, 5.497, 20.081], [-1.247, 1.324, 23.71], [4.022, 1.621, 19.605], [7.665, 2.894, 17.767], [0.497, 6.903, 19.672], [8.034, 5.279, 14.587], [-1.268, 10.685, 20.012], [0.537, 2.998, 18.201], [5.758, 6.575, 23.728], [7.51, 7.872, 23.349], [2.258, 3.764, 23.77], [2.262, 5.208, 22.244], [0.508, 1.369, 21.758], [4.016, 5.466, 18.174], [2.261, 6.574, 23.719], [2.258, 5.483, 20.077], [7.854, 7.992, 14.193], [7.429, 8.209, 18.032], [6.043, 6.552, 13.102], [5.416, 3.286, 12.723], [5.882, 9.308, 13.087], [2.166, 4.132, 16.224], [7.552, 5.405, 18.277], [7.702, 3.602, 15.824], [3.239, 1.609, 16.04], [2.018, 1.313, 11.267], [7.733, 1.959, 12.373], [3.569, 8.547, 15.336], [2.614, 6.774, 16.031], [0.45, 8.2, 18.0], [5.83, 2.744, 19.698], [0.414, 4.33, 12.21], [2.648, 7.515, 10.317], [10.115, 6.646, 16.22]]}, "run_times": ["melt and quench of 2 cells with the learned potential PET-MAD, 64 runs (162 atoms): 2,706 to 5,179 s each on 4 vCPUs (AMD EPYC, Intel Xeon).", "r²SCAN relaxation, 128 runs (162 atoms): 121 to 1,333 s each on 16 vCPUs (AMD EPYC, Intel Xeon).", "HSE06 single point, 4 runs (162 atoms): 609 to 1,243 s each on 16 vCPUs (AMD EPYC, Intel Xeon)."]}